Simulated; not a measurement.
{"formula": "NpCl3F", "space_group": "C2/m", "property": "Mössbauer parameters", "of": {"nucleus": "237Np"}, "method": {"name": "r²SCAN+rVV10", "program": "dft", "known_error": "In our tests its isomer shifts missed 6 measured ones by 6 mm/s on average, of a range of 92."}, "notes": ["The parameters are for atoms at rest. They are calculated with harder PAW data than usual. Velocities are for the γ ray of 59.54 keV. The coupling is eQVzz, for the ground level's tabulated quadrupole moment Q of +3886 mb (Stone, IAEA, INDC(NDS)-0833, 2021).", "The isomer shift is against NpAl₂, from the density at the nucleus by a straight line that is fitted to the measured shifts of 6 sites. So few sites, of which only one is in a metal, make the known error itself unsure. The one of Np(VI) was missed by 16 mm/s when it was left out of the fit. We haven't compared this nucleus's calculated couplings with measured ones.", "Spin–orbit coupling is left out, which can move the gradients at and beside Np. In our tests it moved some heavy elements' by next to nothing, and Bi's in Bi₂Se₃ by over half.", "The gradients are those of the magnetic state, whose order, uneven filling of the orbitals or slight distortion can give a site a gradient or an asymmetry that the structure's symmetry forbids.", "The remaining notes are on the crystal's structure and ground state.", "A partly filled 5f shell has several states in r²SCAN, and a calculation can end in one that is up to 0.1 eV per atom above the lowest, with another gap and another ranking of the magnetic orders.", "The ground state's moments on neptunium are the spins alone, without the orbital moments that spin–orbit coupling brings. The real moments on neptunium, and their order, may be quite different, or they may vanish.", "r²SCAN puts the filled 5f levels of neptunium too high and the empty ones too low, so the real gap may be much wider than r²SCAN's, as it was by 1.5 to 2 eV in our tests of three dioxides.", "r²SCAN+rVV10 can choose the wrong magnetic order, or give one to a crystal that really has none."], "caution": "The crystal's structure or ground state is in some doubt; see the notes after the results.", "values": {"sites": {"Np": {"isomer_shift_mm_per_s": -4, "quadrupole_coupling_mm_per_s": null}}}, "structure": {"cell": {"a": 10.482, "b": 8.396, "c": 5.484, "beta": 104.71}, "sites": [["Np", "4i", 0.2076, 0, 0.4229], ["Cl", "4i", 0.0836, 0, 0.7942], ["Cl", "8j", 0.1294, 0.3, 0.259], ["F", "4i", 0.3457, 0, 0.2286]], "relaxed_in": "r²SCAN+rVV10", "starting_structure": "a calculated one, made by putting other elements into a structure from the Materials Project or the Crystallography Open Database and relaxing it with the learned potential PET-OMat"}, "ground_state": {"method": "r²SCAN+rVV10", "program": "dft", "energy_above_hull_meV_per_atom": 36, "magnetic_order": "ferromagnetic"}, "notes_on_the_results": {"notes": ["At Np the calculation gives a quadrupole coupling eQVzz of −55.78 mm/s, from Vzz = −28.5 at 14° to its shortest bond (to F) and η = 0.34, with Vzz in 10²¹ V/m².", "No quadrupole coupling is given as a value, since the f shell may be partly filled, and this calculation can't be relied on for which of its orbitals are filled.", "No hyperfine field is given, since at Np it usually comes mostly from the 5f electrons' orbital moment, which needs spin–orbit coupling.", "The remaining notes are on the crystal's structure and ground state.", "The crystal's relaxation moved far from the starting structure."]}, "run_times": {"this_property": ["r²SCAN+rVV10 single point with electric field gradients (10 atoms, 192 k-points, spin-polarised, 800 eV cutoff): 65 s on 16 vCPUs (AMD EPYC)."]}}